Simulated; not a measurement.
{"formula": "Ca3Au4Zn7", "space_group": "C2/m", "property": "plasma frequency and Fermi velocity", "method": {"name": "r²SCAN", "program": "The DFT code and BoltzTraP2 26.3.1", "known_error": "In our tests on 28 metals, its plasma frequencies missed the measured ones by 13% in the median and were mostly too high, most of all in the magnets Fe and FeSn, at 1.7 and 2.6 times the measured."}, "notes": ["BoltzTraP2 interpolated the bands from 4591 irreducible k-points. The sums over the Fermi surface are at 300 K, without spin–orbit coupling. The plasma frequency is Drude's, unscreened. All electrons are taken to have one mean free path λ, which isn't calculated. Correlations that make electrons heavier are left out."], "structure": {"cell": {"a": 15.809, "b": 4.413, "c": 9.194, "beta": 124.34}, "sites": [["Ca", "2a", 0, 0, 0], ["Ca", "4i", 0.2968, 0, 0.294], ["Au", "4i", 0.1235, 0, 0.8412], ["Au", "4i", 0.3393, 0, 0.7046], ["Zn", "2c", 0, 0, 0.5], ["Zn", "4i", 0.1345, 0, 0.4216], ["Zn", "4i", 0.3297, 0, 0.9802], ["Zn", "4i", 0.499, 0, 0.6849]], "relaxed_in": "r²SCAN", "starting_structure": "a calculated one from the Alexandria database"}, "values": {"plasma_frequency_eV": 4.76, "rms_fermi_velocity_1e5_m_per_s": 6.72, "resistivity_times_mean_free_path_1e-16_ohm_m2": 15.8, "lowest_plasma_frequency_eV": 4.07, "highest_plasma_frequency_eV": 5.5, "resistivity_times_mean_free_path_along_best_axis_1e-16_ohm_m2": 11.8, "resistivity_times_mean_free_path_along_worst_axis_1e-16_ohm_m2": 21.8}, "ground_state": {"method": "r²SCAN", "program": "dft", "energy_above_hull_meV_per_atom": 4, "magnetic_order": "none"}, "notes_on_the_results": {"notes": ["The plasma frequency is 5.50 eV along b, 4.59 at 6° from the normal to the bc plane and 4.07 at 6° from c, with a root mean square of 4.76. On their own k-mesh, these sums have 0.36 states per eV and atom at the Fermi level.", "The resistivity times λ is 11.8 × 10⁻¹⁶ Ω m² along b, 16.7 normal to the bc plane and 21.8 along c, with a harmonic mean of 15.8."]}, "run_times": {"this_property": ["r²SCAN single point with band energies, 13 runs (14 atoms, 189 k-points): from 19 s (bands at 85 k-points) to 52 s (bands at 1,147 k-points) on 16 vCPUs (AMD EPYC), summing to 8.8 min.", "BoltzTraP2, band interpolation and Boltzmann transport, 4 runs (14 atoms, 8 bands): from 3 s (85 irreducible k-points) to 19 s (1,566 irreducible k-points) on 4 vCPUs (AMD EPYC), summing to 35 s.", "BoltzTraP2, band interpolation and Boltzmann transport (14 atoms, 8 bands, 4,591 irreducible k-points): 50 s on 32 vCPUs (Intel Xeon).", "Together these used 2.8 vCPU-hours."]}}